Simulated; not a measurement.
{"formula": "Zn2MoO4(TeO3)", "space_group": "P2_1", "property": "point defect", "of": {"defect": "Mo on Te's site"}, "method": {"name": "DD-RSH-CAM supercell at one k-point, with the atoms held where r²SCAN left them after a search in PBEsol, and corrected for its size", "program": "VASP 6.6.1, with our DFT code for the band gap and the permittivities, and pydefect 0.10.1 for the correction"}, "notes": ["Charges from +2 to −4 were calculated, in a supercell of 66 atoms whose images lie 9.6 Å apart. There, at one mean-value k-point, away from Γ, VASP relaxed 28 defect structures with PBEsol, and then, with r²SCAN, the best at each charge that the defect held. A relaxation stops, often at its first step in the second functional, once it is predicted to gain under 4 meV more in the first or 8 meV in the second, and that gain is counted. One that runs out of steps may have up to 50 meV left. The size correction (after Kumagai and Oba) uses a static permittivity of 9.0 to 11.9 by axis.", "Where Mo has a partly filled d or f shell, its levels are less sure, since its structures and spins come from semilocal functionals, and a hybrid too can misplace such a shell.", "Each charge's spin was chosen at a k-point that splits degenerate levels, and in PBEsol unless another came close there, so a higher one may be the true one. Only the nearest neighbours are listed, so longer bonds may be left out.", "The remaining notes are on the crystal's structure and ground state.", "In a wide-gap oxide of Ti, V, Nb, Ta, Mo or W, the gap in r²SCAN is typically 0 to 15% below the measured edge of absorption, by our tests."], "caution": "Some of these results are doubtful; see the notes after them.", "structure": {"cell": {"a": 5.163, "b": 8.43, "c": 7.267, "beta": 99.53}, "sites": [["Zn", "2a", 0.0233, 0, 0.2616], ["Zn", "2a", 0.4476, 0.176, 0.9859], ["Mo", "2a", 0.4227, 0.67, 0.4832], ["Te", "2a", 0.0141, 0.8886, 0.8574], ["O", "2a", 0.1882, 0.346, 0.954], ["O", "2a", 0.2057, 0.6972, 0.8689], ["O", "2a", 0.2212, 0.5204, 0.5522], ["O", "2a", 0.2454, 0.8484, 0.4473], ["O", "2a", 0.2522, 0.9891, 0.0487], ["O", "2a", 0.2872, 0.1935, 0.3453], ["O", "2a", 0.4966, 0.1096, 0.7337]], "relaxed_in": "r²SCAN", "starting_structure": "a measured one from the Crystallography Open Database"}, "values": {"host_band_gap_eV": 6.17, "stable_charges": [2, 1, 0, -1], "transition_levels": [{"charges": "+2/+1", "above_valence_band_eV": 3.08, "below_conduction_band_eV": 3.09}, {"charges": "+1/0", "above_valence_band_eV": 4.05, "below_conduction_band_eV": 2.12}, {"charges": "0/-1", "above_valence_band_eV": 4.91, "below_conduction_band_eV": 1.26}]}, "ground_state": {"method": "r²SCAN", "program": "our DFT code", "energy_above_hull_meV_per_atom": 0, "magnetic_order": "none"}, "notes_on_the_results": {"notes": ["VASP then ran DD-RSH-CAM on seven of the defect's structures and on the perfect cell, with the atoms held. Those are the states that were stable in r²SCAN or might become so, with any other spin that lay lowest in PBEsol but that neither of the two could hold, and the hybrid hasn't tested any other charge. The valence-band top is the perfect cell's highest level, moved by r²SCAN's step from its k-point to the true top, and the gap of 6.2 eV is DD-RSH-CAM's by our DFT code. These values leave out spin–orbit coupling, which hardly changes the ground state's gap. DD-RSH-CAM's share of exact exchange falls from 100% at short range to 26% at long range, which is the inverse of the crystal's electronic permittivity, and is half way between at 0.4 Å. Where a band edge is made of d levels whose shell isn't full, DD-RSH-CAM's gap can be far too wide: by 1 to 3 eV in the monoxides from MnO to NiO (Liu et al., 2020, J. Phys.: Condens. Matter 32, 015502). In our tests it is 0.7 eV too wide in TiO₂, whose shell is empty, and in LiCoO₂, whose cobalt has no moment, it is 6.5 eV where HSE06 gives 4.2.", "As the Fermi level rises through the gap, the defect's charge goes from +2 to +1, then 0, then −1. (+2/+1) lies 3.08 eV above the valence-band top and 3.09 eV below the conduction-band bottom. (+1/0) lies 4.05 eV above the valence-band top and 2.12 eV below the conduction-band bottom. (0/−1) lies 4.91 eV above the valence-band top and 1.26 eV below the conduction-band bottom.", "Counting from the valence-band top, the study from r²SCAN's energies, in HSE06's gap of 4.8 eV, has (+2/+1) at 2.61 eV; (+1/0) at 3.41 eV; (0/−1) at 4.21 eV. That puts (+2/+1) 2.19 eV, (+1/0) 1.39 eV and (0/−1) 0.59 eV below HSE06's conduction-band bottom.", "At a charge of +2, it has 4 O at 1.73 to 1.97 Å, where Te had 3 O at 1.89 Å, and lies 0.3 Å off the site, and 2 O atoms have moved 0.9 to 1.1 Å off their sites. At a charge of +1, with one unpaired electron and 88% of the atoms' spin on one Mo, it has 4 O at 1.80 to 1.99 Å, where Te had 3 O at 1.89 Å, and one O atom has moved 1.3 Å towards the defect's site. At a charge of 0, with two unpaired electrons and 89% of the atoms' spin on one Mo, it has 5 O at 1.88 to 2.22 Å, where Te had 3 O at 1.89 Å, and lies 0.3 Å off the site, and one O atom has moved 1.2 Å towards the defect's site. At a charge of −1, with one unpaired electron and 91% of the atoms' spin on two Mo, it has 5 O at 1.89 to 2.22 Å, where Te had 3 O at 1.89 Å, and lies 0.3 Å off the site, and one O atom has moved 1.3 Å towards the defect's site.", "At a charge of −4, DD-RSH-CAM leaves a force of 3.4 eV/Å, net of any in the perfect cell, on an atom of a localised state that misses being stable by 0.23 eV, so that state might gain up to some tenths of an eV by relaxing.", "In r²SCAN another spin lay about as low at a charge of −1. The hybrid may not have been run with that spin, so such a charge may be more stable than it seems here.", "In the study in r²SCAN, the last electron at a charge of −1 is bound hardly more deeply, if at all, than one that traps itself in the perfect crystal, which gains 0.65 eV with its self-interaction avoided. So it may belong or pass to the host, and that charge may not be stable."], "on_the_method": {"known_error": "This sort of defect wasn't checked systematically, but donors' levels deeper than 0.1 eV were 0.4 eV from measured ones on average, and anion vacancies' 0.2 eV."}}, "run_times": {"this_property": ["Our DFT code, r²SCAN DFPT permittivity and Born charges with their ground state (22 atoms, 36 k-points, further k-points of its own for the field's response): 42 s on 16 vCPUs (Intel Xeon).", "Our DFT code, RPA@r²SCAN dielectric matrix at one q-point with its ground state (22 atoms, 2 k-points, 1,301 empty bands, 150 eV screening cutoff): 55 s on 16 vCPUs (Intel Xeon).", "Our DFT code, DD-RSH-CAM single point (22 atoms, 20 k-points): 2.1 min on 16 vCPUs (Intel Xeon).", "Our DFT code, DD-RSH-CAM's screened stand-in single point with band energies (22 atoms, 20 k-points, bands at 1 k-point): 88 s on 16 vCPUs (AMD EPYC).", "Our DFT code, r²SCAN single point (22 atoms, 36 k-points): 15 s on 4 vCPUs (AMD EPYC).", "Our DFT code, HSE06 single point with band energies (22 atoms, 20 k-points, bands at 1 k-point): 78 s on 16 vCPUs (AMD EPYC).", "Our DFT code, r²SCAN single point with band energies (22 atoms, 72 k-points, bands at 4 k-points): 12 s on 16 vCPUs (AMD EPYC).", "Our DFT code, r²SCAN DFPT Γ-point phonons, permittivity and Born charges with their ground state (22 atoms, 36 k-points, further k-points of its own for the field's response): 92 s on 16 vCPUs (AMD EPYC).", "pydefect, finite-size charge corrections, 37 runs: 2 to 3 s each on 4 vCPUs, summing to 81 s.", "Its runs, timed or not, include those on the perfect crystal, and the semilocal search for the defect's structures."]}}